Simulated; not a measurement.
{"material": "amorphous SiO₂/largely crystalline HfO₂ with an oxide layer of 50% Sr and 50% V", "family": "dipole layers between amorphous silica and largely crystalline hafnia", "design": {"dopant": "V", "codopant": "Sr", "share": 50}, "added_cations_1e14_per_cm2": {"Sr": 3.63, "V": 3.63}, "method": "Learned potentials made this structure. NEP89 quenched the two films, and PET-MAD relaxed them, and then, with every mass set to 25 u, melted the middle of the stack at 5000 K, held it at 3200 K for 4.5 ps, cooled it to 1400 K in 9 ps and then to 100 K, and relaxed it. r²SCAN at 500 eV (PAW, Γ point, dipole correction) then relaxed it for up to 12 steps, towards 0.12 eV/Å. Atoms tagged 0 stayed where the potentials put them, and those tagged 2 moved as one body. The undoped stacks' and crystalline oxides' values were calculated beforehand in the DFT code, with the same PAW files. A threshold shift is the vacuum step of a blank, which is the same stack with a layer of HfO₂, less this stack's.", "check_against_measurements": "This method missed its check: for six elements, differences between mean shifts were 0.32 V off, where 0.25 was allowed and predicting no change gives 0.44. That supports a large change's direction, and not its size. The other quantities are unchecked. Measured with Sr alone, in other stacks: the most negative of five caps of unknown dose (Kirsch et al., Applied Physics Letters, 2008), whose shifts were 0.25 to 0.6 V in size (Sivasubramani et al., VLSI Symposium 2007). No measured shift was compared for V.", "limits": "There is no silicon channel, gate metal or fixed charge, and the layer was put at the interface by hand. The potentials have no explicit long-range electrostatics. PET-MAD's energies favour large dipoles more than r²SCAN's do, so it probably exaggerates differences between layers. The slab's free faces can set its gap. The melt's height is fixed by an assumed volume for each oxide, which the added thickness mostly repeats.", "note": "This is one small glass. Its step scatters from glass to glass by 0.6 to 1.2 V, depending on the layer, so only the mean of many is a prediction. A state's shares are as the DFT code divides it among the atoms, and another division would give other shares.", "zero_of_the_shifts": "The blank only adds HfO₂ to HfO₂, which should shift nothing, yet its vacuum step lies 0.26 ± 0.05 V from that of the stack with no layer, for an unknown cause. So the zero of these shifts is unsure by about that much, and those from the blank were mostly more negative than the measured ones.", "threshold_shift_of_all_cells_V": {"mean": -0.648, "standard_error": 0.08, "cells": 126, "mean_from_the_stack_with_no_layer": -0.387}, "r2SCAN": {"vacuum_step_hafnia_less_silica_eV": 2.419, "slab_gap_eV": 1.312, "highest_filled_state_shares": {"Si": 0.0, "O": 0.95, "Hf": 0.05, "Sr": 0.0, "V": 0.0}, "lowest_empty_state_shares": {"Si": 0.01, "O": 0.25, "Hf": 0.0, "Sr": 0.01, "V": 0.73}, "threshold_shift_V": -4.394, "largest_force_left_eV_per_angstrom": 0.112, "dopants": {"Sr": {"effective_coordination_number": 4.36, "oxygen_bond_angstrom": 2.457, "share_of_its_oxygens_on_Si": 0.39, "share_of_its_oxygens_on_Hf": 0.5}, "V": {"effective_coordination_number": 3.89, "oxygen_bond_angstrom": 1.731, "share_of_its_oxygens_on_Si": 0.12, "share_of_its_oxygens_on_Hf": 0.71}}, "Si_O_Si_bridges": 45, "oxygens_on_one_Si": 6, "O_O_bonds": 0}, "structure_from_the_learned_potentials": {"cell_angstrom": [10.5, 10.5, 30.0], "elements": "Si Si O O O Si O Si Si O O Si O O Si O O O O O O Si O O Si Si Si Si O O O Si O O O O Si O Si O O O O O Si O O O Si O O Si O Si O O Si O O O Si O Si O O O O O Si O Si O O O O Hf O Hf O Hf O O Hf O Hf Hf O O Hf O O O Hf O Hf O Hf O O O Hf O Hf O Hf Hf O Hf O O O O O O O O O O O O Hf O O O O Hf Hf O O Hf O O O Hf Hf Hf O Hf O O Hf O O O Sr O O O V O V Sr V O O O O O O Sr V O O Sr O O", "tags": "0110110001000111101101101011110110011101111111001001001110100000110001002121111122221222211212122111112211122121112121212212121212222122211122111111111111111111111111", "positions_angstrom": [[5.265, 9.789, 6.476], [7.573, 5.732, 9.497], [0.588, 6.199, 13.827], [4.364, 3.748, 6.881], [8.593, 5.098, 10.609], [0.665, 4.615, 13.465], [2.082, 4.79, 7.532], [4.171, 7.804, 8.49], [0.012, 1.104, 7.203], [3.34, 9.862, 12.201], [4.382, 6.175, 8.209], [0.307, 8.926, 6.212], [2.952, 1.602, 7.686], [2.468, 0.379, 16.622], [9.127, 8.757, 11.548], [6.7, 3.529, 13.776], [6.593, 5.725, 12.472], [5.263, 8.869, 7.854], [9.755, 2.528, 10.836], [8.964, 10.384, 11.259], [6.665, 4.502, 9.002], [3.586, 8.291, 11.702], [1.788, 2.927, 9.429], [0.81, 10.486, 6.315], [9.835, 1.208, 11.761], [8.231, 9.89, 6.448], [1.018, 7.738, 13.476], [6.473, 7.161, 11.791], [2.18, 4.107, 13.718], [0.883, 0.654, 11.833], [0.596, 0.721, 8.701], [6.062, 4.181, 12.472], [10.274, 3.54, 14.336], [3.448, 6.298, 5.84], [4.139, 8.991, 5.55], [7.656, 8.265, 12.085], [2.489, 0.67, 11.702], [7.7, 1.88, 9.34], [2.056, 1.378, 9.019], [2.339, 7.566, 12.422], [9.291, 8.217, 10.028], [1.136, 8.759, 14.714], [6.598, 6.888, 10.177], [4.437, 4.241, 12.485], [9.924, 4.139, 10.585], [3.062, 1.894, 12.554], [1.498, 8.148, 5.42], [10.365, 4.466, 9.008], [9.55, 2.075, 14.679], [6.758, 9.815, 5.79], [2.825, 8.132, 7.631], [6.621, 2.992, 9.601], [8.307, 6.558, 8.301], [2.994, 7.885, 6.024], [3.802, 8.162, 10.052], [2.905, 0.63, 10.137], [3.506, 3.278, 13.392], [8.932, 0.849, 6.84], [10.326, 8.335, 12.477], [9.318, 9.075, 5.522], [3.603, 5.219, 7.101], [0.397, 2.699, 7.093], [4.455, 2.186, 7.488], [5.073, 0.924, 6.651], [6.404, 3.225, 11.201], [0.335, 4.58, 11.848], [5.297, 2.321, 8.887], [10.45, 8.149, 7.63], [1.056, 3.74, 8.201], [5.085, 7.895, 12.197], [9.045, 8.014, 8.459], [8.076, 9.159, 7.882], [2.134, 5.666, 24.52], [7.451, 9.439, 18.911], [9.13, 5.666, 24.516], [9.165, 8.252, 19.386], [9.512, 8.537, 16.884], [3.924, 5.518, 20.335], [0.443, 9.472, 18.794], [7.39, 0.572, 20.236], [9.123, 2.856, 24.576], [2.129, 0.415, 24.526], [0.381, 1.707, 24.154], [0.385, 0.454, 22.57], [0.695, 9.843, 16.612], [9.136, 9.545, 23.056], [9.135, 0.417, 24.528], [0.38, 3.18, 22.768], [3.882, 6.956, 24.152], [4.341, 2.674, 14.599], [9.176, 1.604, 20.127], [5.631, 8.105, 24.579], [7.29, 5.433, 20.336], [5.627, 0.415, 24.512], [2.204, 8.293, 19.433], [7.39, 0.448, 22.57], [2.133, 4.293, 23.048], [9.156, 4.664, 20.879], [3.856, 7.534, 20.418], [10.33, 0.867, 15.454], [5.62, 2.974, 18.822], [5.706, 9.716, 20.922], [9.127, 4.291, 23.05], [7.368, 5.702, 22.57], [0.476, 5.377, 20.315], [3.891, 0.552, 20.37], [2.121, 1.556, 19.879], [5.625, 4.295, 23.052], [2.134, 2.858, 24.577], [7.595, 7.411, 20.308], [2.132, 8.108, 24.578], [9.154, 6.338, 18.428], [2.057, 9.728, 20.942], [5.598, 1.73, 20.468], [7.386, 8.426, 22.767], [0.549, 1.198, 18.024], [5.627, 5.664, 24.53], [9.205, 9.677, 20.884], [3.87, 0.446, 22.565], [4.027, 8.376, 15.012], [5.632, 9.537, 23.049], [5.624, 2.856, 24.577], [2.271, 6.245, 19.072], [3.883, 8.422, 22.759], [3.881, 9.568, 19.081], [3.877, 1.706, 24.146], [2.219, 4.918, 17.558], [3.879, 3.17, 22.751], [4.014, 1.576, 18.384], [7.381, 6.955, 24.154], [0.385, 8.426, 22.757], [0.386, 5.703, 22.565], [7.374, 3.176, 22.757], [0.35, 0.531, 20.23], [0.385, 6.959, 24.148], [2.133, 9.544, 23.05], [3.886, 5.699, 22.568], [5.614, 8.248, 19.443], [6.052, 0.832, 15.094], [5.592, 4.388, 20.947], [7.377, 1.709, 24.148], [9.137, 8.106, 24.58], [7.04, 1.435, 18.398], [0.646, 4.239, 18.678], [3.763, 0.249, 14.662], [3.906, 4.225, 18.704], [5.318, 8.268, 17.348], [9.199, 1.495, 13.193], [9.64, 6.674, 16.776], [2.257, 2.995, 16.837], [2.318, 1.651, 17.841], [7.285, 10.05, 16.694], [3.833, 7.772, 16.524], [7.24, 4.117, 18.851], [8.569, 6.068, 15.757], [5.865, 3.138, 16.65], [0.357, 7.388, 20.219], [2.174, 4.561, 21.009], [5.634, 6.267, 19.314], [6.808, 10.383, 9.809], [6.295, 2.509, 15.206], [0.681, 5.946, 16.563], [2.292, 8.385, 17.278], [9.142, 2.973, 18.044], [3.593, 6.097, 16.454], [8.204, 2.328, 15.565]]}, "structure_after_r2SCAN": {"cell_angstrom": [10.5, 10.5, 30.0], "elements": "Si Si O O O Si O Si Si O O Si O O Si O O O O O O Si O O Si Si Si Si O O O Si O O O O Si O Si O O O O O Si O O O Si O O Si O Si O O Si O O O Si O Si O O O O O Si O Si O O O O Hf O Hf O Hf O O Hf O Hf Hf O O Hf O O O Hf O Hf O Hf O O O Hf O Hf O Hf Hf O Hf O O O O O O O O O O O O Hf O O O O Hf Hf O O Hf O O O Hf Hf Hf O Hf O O Hf O O O Sr O O O V O V Sr V O O O O O O Sr V O O Sr O O", "tags": "0110110001000111101101101011110110011101111111001001001110100000110001002121111122221222211212122111112211122121112121212212121212222122211122111111111111111111111111", "positions_angstrom": [[5.265, 9.789, 6.476], [7.593, 5.721, 9.504], [0.729, 6.198, 13.746], [4.364, 3.748, 6.881], [8.622, 5.09, 10.602], [0.798, 4.607, 13.442], [2.082, 4.79, 7.532], [4.171, 7.804, 8.49], [0.012, 1.104, 7.203], [3.428, 9.87, 12.16], [4.382, 6.175, 8.209], [0.307, 8.926, 6.212], [2.952, 1.602, 7.686], [2.78, 0.294, 16.582], [9.238, 8.759, 11.547], [6.901, 3.527, 13.725], [6.69, 5.74, 12.458], [5.263, 8.869, 7.854], [9.767, 2.518, 10.818], [9.068, 10.385, 11.262], [6.665, 4.502, 9.002], [3.685, 8.302, 11.694], [1.799, 2.928, 9.416], [0.81, 10.486, 6.315], [9.924, 1.22, 11.774], [8.231, 9.89, 6.448], [1.172, 7.731, 13.422], [6.573, 7.176, 11.801], [2.315, 4.093, 13.645], [0.978, 0.703, 11.812], [0.596, 0.721, 8.701], [6.184, 4.183, 12.479], [10.431, 3.522, 14.296], [3.448, 6.298, 5.84], [4.139, 8.991, 5.55], [7.769, 8.268, 12.086], [2.582, 0.688, 11.688], [7.696, 1.855, 9.289], [2.056, 1.378, 9.019], [2.454, 7.522, 12.334], [9.326, 8.234, 10.01], [1.365, 8.784, 14.59], [6.663, 6.903, 10.182], [4.566, 4.259, 12.455], [9.956, 4.132, 10.599], [3.211, 1.918, 12.465], [1.498, 8.148, 5.42], [10.365, 4.466, 9.008], [9.736, 2.061, 14.686], [6.758, 9.815, 5.79], [2.825, 8.132, 7.631], [6.636, 2.982, 9.59], [8.307, 6.558, 8.301], [2.994, 7.885, 6.024], [3.857, 8.174, 10.035], [2.933, 0.619, 10.1], [3.655, 3.273, 13.363], [8.932, 0.849, 6.84], [10.465, 8.32, 12.411], [9.318, 9.075, 5.522], [3.603, 5.219, 7.101], [0.397, 2.699, 7.093], [4.455, 2.186, 7.488], [5.073, 0.924, 6.651], [6.496, 3.216, 11.188], [0.411, 4.56, 11.819], [5.297, 2.321, 8.887], [10.45, 8.149, 7.63], [1.056, 3.74, 8.201], [5.21, 7.971, 12.136], [9.045, 8.014, 8.459], [8.076, 9.159, 7.882], [2.517, 5.508, 24.394], [7.793, 9.316, 18.766], [9.513, 5.508, 24.39], [9.51, 8.122, 19.25], [9.868, 8.463, 16.772], [4.288, 5.42, 20.238], [0.809, 9.373, 18.696], [7.744, 0.423, 20.164], [9.506, 2.698, 24.45], [2.512, 0.257, 24.4], [0.764, 1.549, 24.028], [0.768, 0.296, 22.444], [0.994, 9.835, 16.639], [9.52, 9.387, 22.93], [9.518, 0.259, 24.401], [0.763, 3.022, 22.641], [4.265, 6.798, 24.026], [4.531, 2.635, 14.514], [9.532, 1.468, 20.091], [6.014, 7.947, 24.453], [7.669, 5.321, 20.23], [6.01, 0.257, 24.386], [2.569, 8.177, 19.3], [7.773, 0.29, 22.443], [2.516, 4.135, 22.922], [9.536, 4.523, 20.717], [4.216, 7.434, 20.279], [10.541, 0.877, 15.432], [5.961, 2.897, 18.837], [6.069, 9.562, 20.784], [9.51, 4.133, 22.924], [7.751, 5.544, 22.444], [0.866, 5.261, 20.23], [4.256, 0.404, 20.278], [2.474, 1.437, 19.8], [6.008, 4.137, 22.926], [2.517, 2.7, 24.45], [7.992, 7.283, 20.192], [2.515, 7.95, 24.452], [9.444, 6.232, 18.227], [2.436, 9.588, 20.814], [5.961, 1.579, 20.419], [7.769, 8.268, 22.641], [0.877, 1.115, 17.956], [6.01, 5.505, 24.404], [9.568, 9.53, 20.751], [4.253, 0.288, 22.438], [4.268, 8.317, 14.818], [6.016, 9.379, 22.923], [6.008, 2.698, 24.45], [2.638, 6.136, 18.964], [4.266, 8.264, 22.633], [4.241, 9.465, 18.929], [4.26, 1.548, 24.02], [2.579, 4.822, 17.46], [4.262, 3.012, 22.625], [4.365, 1.489, 18.319], [7.764, 6.797, 24.028], [0.768, 8.268, 22.631], [0.769, 5.545, 22.439], [7.758, 3.018, 22.631], [0.707, 0.406, 20.195], [0.768, 6.801, 24.022], [2.517, 9.386, 22.924], [4.269, 5.541, 22.442], [5.964, 8.136, 19.278], [6.292, 0.798, 15.016], [5.957, 4.223, 20.78], [7.76, 1.551, 24.022], [9.52, 7.948, 24.453], [7.39, 1.348, 18.339], [1.025, 4.139, 18.57], [4.017, 0.196, 14.636], [4.257, 4.131, 18.595], [5.603, 8.142, 17.17], [9.31, 1.48, 13.208], [9.981, 6.596, 16.613], [2.614, 2.893, 16.746], [2.677, 1.586, 17.803], [7.644, 10.077, 16.606], [4.127, 7.675, 16.336], [7.576, 4.026, 18.716], [8.925, 6.034, 15.546], [6.07, 3.074, 16.597], [0.7, 7.258, 20.062], [2.561, 4.419, 20.881], [6.008, 6.165, 19.218], [6.878, 10.366, 9.938], [6.514, 2.479, 15.164], [1.014, 5.827, 16.429], [2.621, 8.282, 17.131], [9.51, 2.892, 18.073], [3.892, 6.0, 16.259], [8.387, 2.334, 15.549]]}, "run_times": ["melt and quench of 2 cells with the learned potential PET-MAD, 64 runs (166 atoms): 2,007 to 5,670 s each on 4 vCPUs (AMD EPYC, Intel Xeon).", "r²SCAN relaxation, 128 runs (166 atoms): 115 to 1,144 s each on 16 vCPUs (AMD EPYC, Intel Xeon).", "HSE06 single point, 4 runs (166 atoms): 723 to 1,045 s each on 16 vCPUs (AMD EPYC, Intel Xeon)."]}